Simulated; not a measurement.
{"formula": "Mg4Ta2O9", "space_group": "P-3c1", "property": "core-level binding energy in X-ray photoemission", "of": {"line": "O 1s"}, "method": {"name": "HSE06 without the valence electrons' spin–orbit coupling, with a core electron taken out of one atom in a supercell of 90 atoms, and the valence electrons relaxed (ΔSCF)", "program": "dft", "known_error": "In our tests without moments, this calculation in HSE06 missed 25 measured lines of B to Ti by 0.45 eV on average, mostly on the low side."}, "notes": ["The hole leaves the supercell charged. The DFT code adds 0.52 eV for its periodic images, with the electrons' permittivity of 3.5 to 3.6 that it gives in r²SCAN.", "Counted from the valence band's top, an energy tells as much of that top as of the atom's charge, and a spectrum that is counted from the Fermi level would lie higher.", "The sites of O are numbered as the structure lists them, and a value without a site is the mean over its atoms.", "The energies are the calculation's own, with no measured line to set their scale. In the supercell, the DFT code's search for a lower state of the electrons was off. Satellites, vibrations and surfaces are left out.", "The remaining notes are on the crystal's structure and ground state.", "In a wide-gap oxide of Ti, V, Nb, Ta, Mo or W, the gap in r²SCAN is typically 0 to 15% below the measured edge of absorption, by our tests."], "structure": {"cell": {"a": 5.155, "c": 14.029}, "sites": [["Mg", "4d", "1/3", "2/3", 0.0162], ["Mg", "4d", "1/3", "2/3", 0.3094], ["Ta", "4c", 0, 0, 0.1427], ["O", "6f", 0.2885, 0, 0.25], ["O", "12g", 0.0287, 0.3467, 0.9153]], "relaxed_in": "r²SCAN", "starting_structure": "a measured one from the Crystallography Open Database"}, "values": {"binding_energy_from_the_valence_band_top_eV": 526.48, "binding_energy_from_the_valence_band_top_by_site_eV": {"O1": 526.42, "O2": 526.51}, "counted_from": "the valence band's top"}, "ground_state": {"method": "r²SCAN", "program": "dft", "energy_above_hull_meV_per_atom": 0, "magnetic_order": "none"}, "notes_on_the_results": {"notes": ["The same calculation in plain r²SCAN gives a mean of 527.94 eV. Part of that difference is the core's own, and alike in all of the element's crystals."]}, "run_times": {"this_property": ["HSE06 single point (30 atoms, 24 k-points): 41 s on 16 vCPUs (AMD EPYC).", "r²SCAN DFPT permittivity and Born charges with their ground state (30 atoms, 36 k-points, 36-point k-mesh for the field's response in a reduced basis): 82 s on 16 vCPUs (AMD EPYC).", "pydefect, image-charge correction: 2 s on 4 vCPUs (AMD EPYC).", "HSE06 ΔSCF core-level binding energy from a ground state and a spin-polarised core-hole run, 2 runs (90 atoms, 2×2×2 k-mesh): 27 to 50 min each on 32 vCPUs.", "r²SCAN single point (30 atoms, 24 k-points): 17 s on 4 vCPUs (Intel Xeon).", "r²SCAN ΔSCF core-level binding energy from a ground state and a spin-polarised core-hole run, 2 runs (90 atoms, 2×2×2 k-mesh): 90 s to 1.9 min each on 16 vCPUs (AMD EPYC).", "Together these used 42 vCPU-hours."]}}